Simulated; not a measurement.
{"film": "amorphous In–Ga–Zn oxide (In:Ga:Zn = 1:3:2)", "defect": "one H in an oxygen vacancy", "method": "Plane-wave PAW DFT in VASP 6.6.1, with the potentials In_d, Ga_d_GW, Zn, O and H, at 450 eV, in a periodic amorphous cell of about 72 metal atoms, made self-consistent at the one k-point (¼, ¼, ¼). Each run begins with a rough one in PBEsol, which in a charged cell gives a BRMIX warning, as it starts from neutral atoms. Every run is a single point at a structure that r²SCAN relaxed in our DFT code, in a cell that a learned potential had quenched. A defect's structure is a minimum from a search about one site. It needn't be the lowest there, nor its charge the stable one. The cell has one defect for about 100 O, and a uniform background cancels any charge. Its O are matched to the perfect film's by the least movement, which also names any vacant site, and a distance from the defect is from the nearest of that site and its H. r²SCAN and LAK are meta-GGAs, and HSE06 is a screened hybrid. A hyperfine coupling, as ESR or ENDOR sees it, is between the cell's one unpaired electron and a nucleus, with the atoms at rest, scalar relativity and no spin–orbit coupling. It has an isotropic (Fermi contact) part and a dipolar one, and its principal values include both. The core's polarisation is included for O, and left out for the metals. The nuclear g-factors are 5.586 for ¹H, −0.758 for ¹⁷O, 1.231 for ¹¹⁵In, 1.344 for ⁶⁹Ga and 0.350 for ⁶⁷Zn, from PySCF's table. An atom's spin is that within its own sphere, so the atoms' spins add up to less than one, and H's small sphere holds only about 37% of a neutral H atom's. The spread is the share of the atoms over which the spin lies, by the participation ratio of their spins' sizes. The pattern's standard deviation is that in field of all the ESR lines together, resolved splittings included, from the couplings of all the cell's In, Ga and H, taken as those isotopes, over all directions, at a g of 2 and in a much greater field. It isn't one line's width, and where one nucleus gives most of it, ESR may see separate lines. In, Ga and Zn count as bonded to O within 2.65, 2.35 and 2.5 Å, and to H within 2.45, 2.2 and 2.25, and H to O within 1.3.", "film's_making": "The film is modelled by 8 cubic, periodic and stoichiometric cells of 168 atoms, with no surface and no hydrogen of their own. A learned potential cooled each from a melt, at 10 K/ps from 1,900 to 700 K, at no pressure. r²SCAN relaxed the cells to zero pressure, though a cube keeps a shear stress of about 1 GPa, and aged them: it put a vacancy (neutral, and +2) or a proton at each O, or a hydride beside each metal atom, relaxed, undid that and relaxed again, and kept any form that was over 0.04 eV lower with no O–O or metal–metal bond. A wider search can still find lower ones. A sputtered or ALD film isn't made so, and its structure may differ.", "known_errors": "Such a form is almost never the stable one, and many sites have none. Of about 2,100, 99% lay over the mean of the two neighbouring charges in HSE06, and a neutral H atom by 1.7 to 3.2 eV. In eight small radicals in r²SCAN, each element's largest principal values were on average within 3% of those of PySCF with all electrons. In another, whose spin lies in a p orbital of O, r²SCAN's isotropic part there was 50% too large, and HSE06's 4%. At a Zn with spin in its d shell, the core's term that is left out can exceed the isotropic coupling. In six defects' cells in r²SCAN, four k-points moved the largest isotropic coupling by at most 3%, though in three the gap closed, so a larger cell, which wasn't tried, might not hold the electron so. LAK's and HSE06's values are at r²SCAN's structure, and would differ at their own. No second code has repeated a film.", "lab_check": "Against the largest principal values at ten nuclei, of interstitial Zn in ZnSe, H in CaF₂, muonium in MgO and the radicals ZnH, GaO and InO, HSE06's median miss was 5%, with eight within 30%, which passes our bars of 15% and three quarters. r²SCAN's was 5%, and LAK's 6%. But the only Ga and In among them, in GaO and InO, were 46 and 68% too small in HSE06, 30 and 44% in r²SCAN, and 10 and 12% in LAK. We found no measured coupling of a vacancy, or in a film.", "series": "Hyperfine couplings: single H atoms in oxygen vacancies in amorphous In–Ga–Zn oxide (In:Ga:Zn = 1:3:2)", "cell": {"name": "cell 5, site 165", "atoms_with_no_defect": "In12 Ga36 Zn24 O96", "side_Å": 12.89, "film's_density_g/cm³": 5.48}, "charge": "0", "hydrogen_is": "H on metal", "metals_about_the_vacant_site_in_the_perfect_film": "Ga2Zn", "atoms_within_4_Å_of_the_defect_or_described_below,_by_their_numbers_in_this_cell,_xyz_in_Å": "the vacant site: 2.53 1.58 2.51; H 167: 0.00 0.00 0.00; Zn 58: 2.15 1.57 1.18; Ga 44: -1.38 0.71 -0.10; O 76: 2.99 0.02 1.77; Ga 27: 2.33 3.32 3.33; Ga 38: 4.17 0.21 3.22; Ga 36: 1.58 0.17 -1.65; O 132: 1.64 1.75 -0.64; O 140: 1.84 -1.47 -0.81; O 104: 2.83 0.34 4.80; O 142: -2.28 -0.36 -1.42; O 144: -2.18 0.76 1.57; O 131: 5.21 1.82 3.45; O 141: 3.35 3.21 4.86; O 153: -1.77 2.26 -0.96; O 77: 0.39 0.16 -3.07; Zn 49: 0.92 0.17 4.77; Ga 41: -1.18 -0.79 -2.91; O 112: 0.68 3.83 3.96; O 74: 3.32 4.82 2.84; Ga 32: 0.81 -2.95 -1.43; O 162: -0.78 -2.43 -2.22; O 152: 0.31 -0.98 3.28; Zn 71: -1.42 -0.06 3.17; O 126: 2.77 4.35 0.29; Zn 64: 5.09 3.77 4.01; Zn 66: 3.56 -1.26 0.38; O 106: 5.68 -0.45 2.11; Ga 39: 3.63 2.00 6.19; In 3: 3.01 -6.03 3.45", "about_this_form": ["A wider search in r²SCAN has since found a lower form at this site and charge."], "electrons": "one more than O²⁻, OH⁻, H⁻ and H₂ need", "spin's_spread": {"r²SCAN": 0.044, "LAK": 0.045, "HSE06": 0.037}, "atom_with_the_most_spin_in_its_sphere": {"r²SCAN": "Ga 27", "LAK": "Ga 27", "HSE06": "Ga 27"}, "nuclei,_which_are_any_H_and_the_atoms_with_the_most_spin_or_contact_density": [{"nucleus": "¹H of atom 167", "neighbours_(and_how_many_O_each_metal_has)": "Ga at 1.55 Å (3 O); nearest O at 2.48 and 2.49 Å", "spin_in_s,_p_and_d": {"r²SCAN": "0.000 0.000 0.000", "LAK": "0.000 0.000 0.000", "HSE06": "0.000 0.000 0.000"}, "isotropic_coupling_MHz": {"r²SCAN": 1.3, "HSE06": 1.4}, "principal_values_MHz": {"r²SCAN": [0.5, 0.6, 3.0], "LAK": [0.3, 0.4, 2.8], "HSE06": [0.5, 0.6, 3.1]}}, {"nucleus": "⁶⁹Ga of atom 27", "neighbours": "O at 1.84, 1.84 and 1.87 Å; nearest metal Zn at 2.79 Å", "from_the_defect_Å": 1.93, "in_the_perfect_film": "O at 1.81, 1.87, 1.88 and 1.88 Å; nearest metal Zn at 2.81 Å", "moved_from_there_Å": 0.2, "spin_in_s,_p_and_d": {"r²SCAN": "0.072 0.107 0.008", "LAK": "0.074 0.105 0.007", "HSE06": "0.079 0.116 0.009"}, "isotropic_coupling_MHz": {"r²SCAN": 1335, "LAK": 1393, "HSE06": 1448}, "principal_values_MHz": {"r²SCAN": [1263, 1266, 1475], "LAK": [1318, 1320, 1540], "HSE06": [1371, 1374, 1599]}}, {"nucleus": "⁶⁷Zn of atom 58", "neighbours": "O at 1.86 and 1.89 Å; nearest metal Ga at 2.79 Å", "from_the_defect_Å": 1.39, "in_the_perfect_film": "O at 1.93, 1.97, 2.00 and 2.03 Å; nearest metal Ga at 2.95 Å", "moved_from_there_Å": 1.6, "spin_in_s,_p_and_d": {"r²SCAN": "0.040 0.055 0.019", "LAK": "0.041 0.057 0.019", "HSE06": "0.043 0.057 0.016"}, "isotropic_coupling_MHz": {"r²SCAN": 178, "LAK": 171, "HSE06": 184}, "principal_values_MHz": {"r²SCAN": [164, 172, 197], "LAK": [157, 165, 191], "HSE06": [170, 177, 204]}}, {"nucleus": "¹⁷O of atom 76", "neighbours_(and_how_many_O_each_metal_has)": "Zn at 1.86 Å (2 O), Ga at 1.87 Å (5 O), Zn at 1.97 Å (4 O)", "from_the_defect_Å": 1.79, "in_the_perfect_film": "Zn at 1.94 Å (4 O), Zn at 2.00 Å (4 O), Ga at 2.07 Å (6 O), In at 2.30 Å (5 O)", "moved_from_there_Å": 1.15, "spin_in_s,_p_and_d": {"r²SCAN": "0.004 0.070 0.000", "LAK": "0.004 0.073 0.000", "HSE06": "0.004 0.066 0.000"}, "isotropic_coupling_MHz": {"r²SCAN": -34.7, "LAK": -38.2, "HSE06": -33.1}, "principal_values_MHz": {"r²SCAN": [-20.7, -21.3, -62.2], "LAK": [-25.1, -25.3, -64.3], "HSE06": [-19.6, -20.3, -59.4]}}, {"nucleus": "¹⁷O of atom 112", "neighbours_(and_how_many_O_each_metal_has)": "Ga at 1.84 Å (3 O), Ga at 1.88 Å (4 O), Zn at 2.02 Å (4 O)", "from_the_defect_Å": 3.26, "in_the_perfect_film": "Ga at 1.87 Å (4 O), Ga at 1.88 Å (4 O), Zn at 2.03 Å (4 O), Zn at 2.42 Å (4 O)", "moved_from_there_Å": 0.08, "spin_in_s,_p_and_d": {"r²SCAN": "0.004 0.053 0.000", "LAK": "0.004 0.056 0.000", "HSE06": "0.004 0.051 0.000"}, "isotropic_coupling_MHz": {"r²SCAN": -33.0, "LAK": -36.8, "HSE06": -34.0}, "principal_values_MHz": {"r²SCAN": [-22.1, -22.5, -54.3], "LAK": [-26.0, -26.5, -57.8], "HSE06": [-23.4, -23.8, -54.9]}}, {"nucleus": "⁶⁷Zn of atom 66", "neighbours": "O at 1.97, 1.97, 2.01 and 2.10 Å; nearest metal Ga at 3.11 Å", "from_the_defect_Å": 3.7, "in_the_perfect_film": "O at 1.94, 1.96, 1.98 and 2.04 Å; nearest metal Ga at 3.02 Å", "moved_from_there_Å": 0.88, "spin_in_s,_p_and_d": {"r²SCAN": "0.003 0.004 0.003", "LAK": "0.003 0.004 0.003", "HSE06": "0.003 0.003 0.002"}, "isotropic_coupling_MHz": {"r²SCAN": 13.1, "LAK": 12.7, "HSE06": 11.4}, "principal_values_MHz": {"r²SCAN": [12.0, 12.2, 15.1], "LAK": [11.7, 11.8, 14.7], "HSE06": [10.5, 10.6, 13.0]}}, {"nucleus": "¹¹⁵In of atom 3", "neighbours": "O at 2.07, 2.13, 2.16, 2.17 and 2.22 Å; nearest metal Ga at 2.97 Å", "from_the_defect_Å": 5.39, "in_the_perfect_film": "O at 2.08, 2.14, 2.16, 2.19 and 2.20 Å; nearest metal Ga at 2.98 Å", "moved_from_there_Å": 0.17, "spin_in_s,_p_and_d": {"r²SCAN": "0.001 0.001 0.001", "LAK": "0.001 0.001 0.001", "HSE06": "0.001 0.001 0.001"}, "isotropic_coupling_MHz": {"r²SCAN": 36.8, "LAK": 34.4, "HSE06": 35.7}, "principal_values_MHz": {"r²SCAN": [34.6, 34.7, 41.2], "LAK": [31.9, 32.1, 39.1], "HSE06": [33.4, 33.5, 40.3]}}], "ESR_pattern's_standard_deviation_mT": {"whole": {"r²SCAN": 53.6, "LAK": 55.9, "HSE06": 58.1}, "without_the_nucleus_that_adds_most": {"r²SCAN": 4.1, "LAK": 3.9, "HSE06": 3.9}}, "run_times": ["r²SCAN single point with spin, and hyperfine couplings, in VASP (168 atoms): 2,505 s on 16 vCPUs (AMD EPYC).", "LAK single point with spin, and hyperfine couplings, in VASP (168 atoms): 2,029 s on 16 vCPUs (AMD EPYC).", "HSE06 single point with spin, and hyperfine couplings, in VASP (168 atoms): 5,251 s on 32 vCPUs (AMD EPYC)."]}